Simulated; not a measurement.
{"material": "amorphous Si₆₉N₂₂B₉ at 2.233 g/cm³", "family": "covalent amorphous films", "design": {"base": "Si", "second": "N", "second_percent": 22, "third": "B", "third_percent": 9, "fourth": null, "fourth_percent": 0, "packing": 88}, "nominal_atomic_percent": {"B": 9.0, "N": 22.0, "Si": 69.0}, "method": "One cell of this glass, which learned potentials quenched from the melt and DFT then relaxed. One cell's values scatter about the glass's. Springs hindered gas molecules from forming while it was hot, and where there is Si they also hinder any O from bonding to C or H. The density is an input. So fast a quench leaves far more dangling bonds than a real film has, and the composition may really crystallise or unmix. VASP then calculated the cells in r²SCAN+rVV10 at one k-point, without spin. A cell counts as relaxed if no force is over 0.15 eV/Å. A learned potential proposes how the ions follow a strain or a field, and directions in which it slides are pinned. That can leave one cell's modulus a fifth too high. The moduli are Voigt's averages, an upper bound. Neighbours are counted within 0.4 Å of the sum of their covalent radii but not across four-membered rings, and their means are over the atoms other than hydrogen. The mean bond length averages each kind of bond's median, and leaves out bonds to hydrogen. The formation energy is from the elements' crystals and molecules, whose runs had their own cutoff and k-meshes, with no correction. The electrons' responses are plain r²SCAN's. The spectrum is of independent electrons on a finer mesh, with the empty bands raised by HSE06's shift. The index is at 633 nm, from ε∞ in a finite field, with that spectrum's dispersion. A defect's absorption can pull a cell's index below √ε∞.", "check_against_measurements": {"summary": "Against measurements on deposited films, at their measured densities, this method's mean error, and its root-mean-square error in a change, were: Young's modulus 15% high and 31% (9 cases, and 4 with no value); index 31% high and 76% (10 cases, and 7 with no value); dielectric constant κ 4% low and 23% (13 cases, and 1 with no value). Over amorphous materials of all sorts, they were 1% high and 2% for 50 bond lengths, and 1% high and 13% for 53 coordination numbers. The index did no better than predicting no change. No formation energy or thermal conductivity was compared.", "properties": {"Young's modulus": {"bar": "missed, with an error in a change of 31%, against a bar of 22% and 143% for predicting no change", "least_change_taken_as_resolved": "37%"}, "dielectric constant κ": {"bar": "missed, with an error in a change of 23%, against a bar of 15% and 40% for predicting no change", "least_change_taken_as_resolved": "27%"}, "mean bond length": {"bar": "missed, with an error in a change of 2.7% among films, against a bar of 2% and 22% for predicting no change", "least_change_taken_as_resolved": "4%"}, "mean coordination number": {"bar": "missed, with an error in a change of 13% (15% among films), against a bar of 10% and 69% for predicting no change", "least_change_taken_as_resolved": "17%"}}, "failed": {"refractive index": "an error in a change of 76%, against a bar of 3.5% and 18% for predicting no change"}}, "atoms_in_the_cell": {"B": 9, "N": 23, "Si": 71}, "density_g_per_cm3": 2.233, "youngs_modulus_gpa": 129.159, "mean_coordination": 3.709, "mean_bond_length_angstrom": 2.105, "formation_energy_ev_per_atom": -0.194, "pressure_gpa": -1.892, "static_dielectric_constant": 11.896, "refractive_index": 3.601, "bulk_modulus_gpa": 82.858, "shear_modulus_gpa": 52.072, "electronic_dielectric_constant": 9.953, "hse06_gap_between_levels_at_gamma_ev": 1.096, "failures": [], "structure_from_the_learned_potential": {"cubic_cell_side_angstrom": 12.153, "positions_angstrom": {"B": [[7.602, 8.914, 0.233], [11.814, 10.024, 0.463], [6.437, 7.991, 1.12], [8.065, 4.671, 11.067], [10.868, 7.81, 9.837], [0.697, 9.811, 3.838], [7.887, 1.545, 10.742], [11.217, 1.325, 8.226], [7.826, 11.308, 11.472]], "N": [[5.419, 12.034, 1.121], [10.756, 9.192, 9.973], [9.262, 11.159, 11.171], [1.807, 0.446, 8.101], [9.181, 4.365, 10.157], [7.16, 0.426, 11.251], [10.833, 2.678, 8.576], [11.103, 5.513, 8.28], [0.916, 10.115, 8.626], [5.444, 8.906, 1.629], [11.339, 0.183, 9.183], [8.968, 8.559, 12.111], [7.898, 5.854, 11.831], [9.239, 1.537, 10.359], [3.981, 10.158, 11.779], [7.05, 10.207, 12.046], [1.642, 11.744, 10.847], [5.734, 2.669, 12.14], [4.269, 0.747, 10.912], [11.681, 1.093, 6.84], [3.58, 10.861, 9.096], [11.511, 0.787, 11.762], [10.134, 6.784, 10.47]], "Si": [[1.239, 1.457, 6.837], [1.939, 6.038, 2.456], [2.246, 10.745, 4.814], [6.304, 11.043, 5.071], [4.034, 1.952, 9.585], [2.277, 7.522, 9.553], [5.622, 0.949, 11.943], [10.323, 0.268, 10.632], [1.289, 4.156, 11.716], [8.574, 8.25, 6.687], [10.612, 6.133, 1.822], [10.656, 0.126, 5.823], [9.654, 5.703, 9.201], [0.927, 0.972, 2.236], [4.496, 5.535, 5.851], [3.108, 8.577, 11.611], [5.866, 3.225, 8.667], [10.138, 2.972, 10.146], [9.846, 3.781, 5.417], [3.199, 4.987, 0.79], [8.683, 1.628, 5.53], [4.92, 0.461, 6.267], [11.04, 10.089, 2.292], [5.563, 0.502, 2.743], [6.692, 8.823, 5.524], [10.281, 7.991, 3.28], [1.031, 8.544, 0.511], [9.811, 12.149, 2.536], [1.108, 7.314, 6.295], [3.82, 5.802, 9.549], [11.008, 2.153, 2.083], [11.973, 11.761, 3.846], [4.384, 6.586, 11.664], [0.569, 11.805, 0.115], [4.662, 7.801, 5.111], [9.302, 6.862, 12.017], [0.858, 11.737, 9.255], [11.033, 4.144, 3.378], [6.516, 2.209, 6.625], [5.521, 5.489, 8.008], [2.868, 8.934, 6.228], [11.314, 3.978, 7.447], [2.534, 2.358, 3.378], [7.769, 0.304, 3.783], [10.364, 9.843, 6.516], [0.091, 6.918, 8.432], [2.48, 3.828, 9.656], [2.596, 9.548, 8.455], [2.749, 0.878, 5.195], [2.132, 5.204, 5.856], [1.9, 8.475, 2.691], [7.991, 5.271, 5.414], [3.367, 11.413, 10.744], [7.839, 6.202, 7.674], [5.437, 10.35, 0.599], [8.292, 7.454, 4.44], [0.48, 6.214, 0.634], [11.554, 9.351, 8.444], [10.155, 9.723, 11.522], [3.537, 0.195, 8.156], [1.251, 4.319, 3.861], [4.339, 10.941, 3.787], [6.816, 3.193, 10.834], [4.901, 2.753, 3.13], [11.756, 8.598, 4.999], [1.476, 3.695, 7.481], [6.426, 6.032, 0.691], [5.265, 3.903, 1.138], [4.244, 8.82, 2.925], [5.974, 3.884, 5.01], [11.574, 2.552, 11.994]]}}, "structure_relaxed_by_dft": {"cubic_cell_side_angstrom": 12.153, "positions_angstrom": {"B": [[7.612, 8.907, 0.192], [11.785, 10.062, 0.481], [6.452, 7.984, 1.108], [8.044, 4.654, 11.042], [10.885, 7.825, 9.816], [0.878, 9.808, 4.005], [7.872, 1.54, 10.683], [11.231, 1.308, 8.204], [7.823, 11.3, 11.428]], "N": [[5.431, 12.022, 1.094], [10.757, 9.202, 9.962], [9.257, 11.156, 11.128], [1.823, 0.425, 8.099], [9.152, 4.351, 10.118], [7.157, 0.42, 11.207], [10.855, 2.669, 8.549], [11.1, 5.512, 8.279], [0.933, 10.077, 8.625], [5.47, 8.896, 1.61], [11.353, 0.159, 9.162], [8.988, 8.557, 12.091], [7.907, 5.841, 11.811], [9.228, 1.539, 10.3], [3.956, 10.142, 11.791], [7.047, 10.192, 11.99], [1.627, 11.717, 10.853], [5.762, 2.659, 12.127], [4.258, 0.741, 10.9], [11.706, 1.074, 6.813], [3.564, 10.824, 9.112], [11.492, 0.821, 11.734], [10.143, 6.783, 10.443]], "Si": [[1.266, 1.464, 6.854], [1.952, 6.062, 2.492], [2.382, 10.76, 4.93], [6.306, 11.069, 5.099], [4.008, 1.944, 9.573], [2.261, 7.498, 9.629], [5.628, 0.941, 11.914], [10.312, 0.273, 10.6], [1.279, 4.185, 11.745], [8.553, 8.265, 6.734], [10.6, 6.163, 1.834], [10.685, 0.105, 5.777], [9.628, 5.704, 9.187], [0.926, 0.94, 2.225], [4.504, 5.535, 5.839], [3.051, 8.568, 11.675], [5.843, 3.242, 8.676], [10.144, 2.973, 10.114], [9.846, 3.794, 5.424], [3.206, 4.968, 0.827], [8.682, 1.641, 5.568], [4.934, 0.494, 6.297], [10.784, 10.188, 2.195], [5.537, 0.494, 2.718], [6.7, 8.849, 5.529], [10.271, 8.052, 3.28], [0.999, 8.586, 0.62], [9.676, 0.067, 2.493], [1.104, 7.314, 6.31], [3.814, 5.792, 9.584], [11.011, 2.159, 2.062], [11.969, 11.627, 3.77], [4.359, 6.585, 11.7], [0.536, 11.831, 0.107], [4.702, 7.78, 5.085], [9.324, 6.847, 12.018], [0.874, 11.717, 9.243], [11.027, 4.148, 3.376], [6.533, 2.22, 6.663], [5.493, 5.501, 8.016], [2.936, 8.891, 6.26], [11.323, 3.979, 7.426], [2.514, 2.35, 3.378], [7.719, 0.381, 3.805], [10.362, 9.826, 6.506], [0.1, 6.887, 8.437], [2.463, 3.83, 9.687], [2.606, 9.486, 8.472], [2.77, 0.914, 5.211], [2.142, 5.196, 5.881], [1.935, 8.476, 2.758], [7.987, 5.29, 5.399], [3.352, 11.399, 10.755], [7.825, 6.213, 7.679], [5.443, 10.337, 0.566], [8.324, 7.482, 4.478], [0.483, 6.247, 0.684], [11.532, 9.426, 8.444], [10.164, 9.741, 11.509], [3.553, 0.151, 8.166], [1.248, 4.325, 3.872], [4.389, 10.915, 3.781], [6.805, 3.186, 10.796], [4.895, 2.749, 3.123], [11.786, 8.605, 5.001], [1.484, 3.694, 7.506], [6.434, 6.017, 0.682], [5.277, 3.879, 1.13], [4.282, 8.813, 2.928], [5.974, 3.871, 5.012], [11.559, 2.586, 11.982]]}}, "run_times": ["melt and quenches on learned NEPs in LAMMPS, and an anneal on PET-MAD-S 1.6, 6 runs (97 to 103 atoms): 3,523 to 4,770 s each on 4 vCPUs (AMD EPYC).", "r²SCAN+rVV10 relaxation in VASP, 6 runs (97 to 103 atoms): 489 to 1,540 s each on 16 vCPUs (AMD EPYC, Intel Xeon).", "r²SCAN response to a field in VASP, 4 runs (97 to 103 atoms): 2,541 to 3,018 s each on 16 vCPUs (AMD EPYC, Intel Xeon).", "r²SCAN+rVV10 force constants in VASP, 4 runs (97 to 103 atoms): 708 to 1,443 s each on 16 vCPUs (AMD EPYC, Intel Xeon).", "r²SCAN+rVV10 elastic constants in VASP, 6 runs (97 to 103 atoms): 940 to 1,476 s each on 16 vCPUs (AMD EPYC, Intel Xeon).", "HSE06 levels in VASP, 4 runs (97 to 103 atoms): 118 to 172 s each on 16 vCPUs (AMD EPYC, Intel Xeon).", "r²SCAN optical spectrum in VASP, 4 runs (97 to 103 atoms): 499 to 898 s each on 16 vCPUs (AMD EPYC, Intel Xeon).", "r²SCAN response to a field in VASP (again, by damped steps, as the Born charges had missed their sum rule) (103 atoms): 10,773 s on 16 vCPUs (AMD EPYC)."]}